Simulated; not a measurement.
{"formula": "RhSbO4", "space_group": "I4_1md", "property": "surface energy and band edges", "of": {"face": "(1 1 0)", "termination": "2 O, with RhSb at 0.89 Å beneath it as cut"}, "method": {"name": "r²SCAN on a slab, with HSE06 for the band edges that are marked so", "program": "dft", "known_error": "In our tests on ten faces, ionisation energies were on average 0.4 eV off in HSE06 and 0.8 in r²SCAN, and up to 1.1 and 1.7 too low (MgO), and seven faces' affinities 0.3 and 0.4 eV off on average, and up to 0.9 and 1.2; the surface energy is untested."}, "notes": ["The cut breaks 6.9 Rh–O (2.02 Å) and 6.9 Sb–O (2.02 Å) bonds per nm², for the two new faces together.", "The slab is bare and stoichiometric. A learned potential (PET-OMat) chose its cut and starting positions, from which r²SCAN relaxed it, with its middle held. A reconstruction may have been missed.", "The values leave out spin–orbit coupling."], "caution": "The crystal's structure or ground state is in some doubt; see the notes after the results.", "structure": {"cell": {"a": 6.553, "c": 6.245}, "sites": [["Rh", "4a", 0, 0, 0], ["Sb", "4a", 0, 0, 0.4926], ["O", "8b", 0, 0.192, 0.7406], ["O", "8b", 0, 0.1924, 0.2511]], "relaxed_in": "r²SCAN", "starting_structure": "a calculated one from the Materials Project", "slab": {"atoms": 60, "thickness_A": 23.2, "surface_cell": {"a": 5.59, "b": 5.59, "gamma": 112.0}}}, "values": {"surface_energy_J_per_m2": 1.58, "ionisation_energy_eV": 6.43, "electron_affinity_eV": 5.69, "ionisation_energy_hse06_eV": 7.47, "electron_affinity_hse06_eV": 5.49, "gap_at_face_eV": 0.74, "tensile_surface_stress_averaged_over_directions_N_per_m": 1.7, "outer_atoms_move_out_from_slab_middle_A": {"O": 0.04}}, "ground_state": {"method": "r²SCAN", "program": "dft", "energy_above_hull_meV_per_atom": 0, "magnetic_order": "none"}, "notes_on_the_results": {"notes": ["The band edges in HSE06 rest on its gap for the crystal, of 1.98 eV. In our tests on eight semiconductors of Ru or Ir, HSE06's gaps were 0.3 eV wider than measured on average, and r²SCAN's were the nearer in six.", "The remaining notes are on the crystal's structure and ground state.", "An estimate puts this formula's other structure higher. It rests on a stored DFT result in the DFT code's r²SCAN+D4, shifted by a fit to the scale of the DFT code's r²SCAN. Only the shift depends on a structure that a learned potential relaxed.", "In our tests on compounds of Rh, Ir, Pd, Pt or Au with oxygen or a halogen, so narrow a gap in r²SCAN was typically 45 to 65% narrower than HSE06's, which may itself be too wide."]}, "run_times": {"this_property": ["The learned potential PET-OMat, first guess at the structure, which DFT may not use (12 atoms): 15 s on 4 vCPUs (Intel Xeon).", "The learned potential PET-OMat, screening and relaxations of candidate slabs, 3 runs (at most 128 atoms): from 47 s (1 face) to 4.1 min (13 faces) on 16 vCPUs (Intel Xeon), summing to 7.5 min.", "r²SCAN relaxation in a fixed cell, 11 runs (cell with vacuum): from 21 s (36 atoms, 16 k-points, 5 steps) to 8.5 min (120 atoms, 28 k-points, 7 steps) on 16 vCPUs, summing to 17 min.", "r²SCAN single point, 17 runs: from 16 s (36 atoms, 36 k-points, cell with vacuum) to 3.9 min (120 atoms, 50 k-points, cell with vacuum) on 16 vCPUs, summing to 27 min.", "r²SCAN single point, 5 runs: from 20 s (12 atoms, 288 k-points) to 88 s (24 atoms, 144 k-points) on 4 vCPUs (Intel Xeon), summing to 3.4 min.", "r²SCAN single point with band energies, 3 runs (cell with vacuum): from 1.7 min (72 atoms, 81 k-points, bands at 16 k-points) to 4.7 min (120 atoms, 50 k-points, bands at 22 k-points) on 16 vCPUs, summing to 8.1 min.", "r²SCAN single point with band energies, 2 runs (12 atoms, bands at 1 k-point): 6 s (5×5×5 k-mesh) and 8 s (192 k-points) on 4 vCPUs (Intel Xeon).", "HSE06 single point with band energies (12 atoms, 5×5×5 k-mesh, bands at 5 k-points): 43 s on 16 vCPUs (Intel Xeon).", "HSE06 single point, 4 runs (cell with vacuum): from 29 s (36 atoms, 9 k-points) to 5.4 min (72 atoms, 8 k-points) on 16 vCPUs, summing to 12 min.", "Together these used 20 vCPU-hours.", "These runs were for 4 cuts of its faces together."]}}